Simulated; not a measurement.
{"material": "amorphous SiO₂/largely crystalline HfO₂ with an oxide layer of 50% Dy and 50% Sn", "family": "dipole layers between amorphous silica and largely crystalline hafnia", "design": {"dopant": "Sn", "codopant": "Dy", "share": 50}, "added_cations_1e14_per_cm2": {"Dy": 3.63, "Sn": 3.63}, "method": "Learned potentials made this structure. NEP89 quenched the two films, and PET-MAD relaxed them, and then, with every mass set to 25 u, melted the middle of the stack at 5000 K, held it at 3200 K for 4.5 ps, cooled it to 1400 K in 9 ps and then to 100 K, and relaxed it. r²SCAN in our DFT code at 500 eV (PAW, Γ point, dipole correction) then relaxed it for up to 12 steps, towards 0.12 eV/Å. Atoms tagged 0 stayed where the potentials put them, and those tagged 2 moved as one body. The undoped stacks' and crystalline oxides' values were calculated beforehand in our DFT code, with the same PAW files. A threshold shift is the vacuum step of a blank, which is the same stack with a layer of HfO₂, less this stack's. The learned potential is poor for open 4f shells, so it melted Y in place of Dy, and only the DFT relaxation tells the two apart. There Dy is trivalent, with its 4f electrons held in the core, so their levels are left out of the gap.", "check_against_measurements": "This method missed its check: for six elements, differences between mean shifts were 0.32 V off, where 0.25 was allowed and predicting no change gives 0.44. That supports a large change's direction, and not its size. The other quantities are unchecked. Measured with Dy alone, in other stacks: about −0.25 V from a 1 nm cap, of which an unknown share reached the interface (Van Elshocht et al., Journal of Vacuum Science and Technology B 27, 209, 2009). No measured shift was compared for Sn.", "limits": "There is no silicon channel, gate metal or fixed charge, and the layer was put at the interface by hand. The potentials have no explicit long-range electrostatics. PET-MAD's energies favour large dipoles more than r²SCAN's do, so it probably exaggerates differences between layers. The slab's free faces can set its gap. The melt's height is fixed by an assumed volume for each oxide, which the added thickness mostly repeats.", "note": "This is one small glass. Its step scatters from glass to glass by 0.6 to 1.2 V, depending on the layer, so only the mean of many is a prediction. A state's shares are as our DFT code divides it among the atoms, and another division would give other shares.", "caution": "Some of these results are doubtful; see the notes after them.", "zero_of_the_shifts": "The blank only adds HfO₂ to HfO₂, which should shift nothing, yet its vacuum step lies 0.26 ± 0.05 V from that of the stack with no layer, for an unknown cause. So the zero of these shifts is unsure by about that much, and those from the blank were mostly more negative than the measured ones. This layer's mean shift is negative from the blank and positive from the stack with no layer, so the calculation doesn't show which way it moves a threshold.", "threshold_shift_of_all_cells_V": {"mean": -0.231, "standard_error": 0.069, "cells": 121, "mean_from_the_stack_with_no_layer": 0.03}, "r2SCAN": {"vacuum_step_hafnia_less_silica_eV": -1.767, "slab_gap_eV": 3.197, "highest_filled_state_shares": {"Si": 0.0, "O": 0.95, "Hf": 0.04, "Sn": 0.0, "Dy": 0.01}, "lowest_empty_state_shares": {"Si": 0.03, "O": 0.59, "Hf": 0.05, "Sn": 0.31, "Dy": 0.02}, "threshold_shift_V": 0.151, "largest_force_left_eV_per_angstrom": 0.22, "dopants": {"Dy": {"effective_coordination_number": 5.71, "oxygen_bond_angstrom": 2.28, "share_of_its_oxygens_on_Si": 0.38, "share_of_its_oxygens_on_Hf": 0.62}, "Sn": {"effective_coordination_number": 4.73, "oxygen_bond_angstrom": 2.001, "share_of_its_oxygens_on_Si": 0.61, "share_of_its_oxygens_on_Hf": 0.39}}, "Si_O_Si_bridges": 40, "oxygens_on_one_Si": 16, "O_O_bonds": 0}, "structure_from_the_learned_potentials": {"cell_angstrom": [10.5, 10.5, 29.0], "elements": "Si O Si O O O O O O Si O O O O Si Si O Si O Si O O O O Si O Si Si O O Si O O Si Si Si O O O Si O Si O O O Si Si Si Si O O O O O O O O O O O Si Si O O Si O O Si O O O O Hf O O O O O O O O O O O Hf Hf Hf O Hf O O O O O Hf Hf O O Hf O Hf O O O Hf O O O O Hf Hf O O Hf O O O O Hf Hf O O Hf Hf O O Hf O O Hf O O O Hf Hf O O O Hf O Hf O Hf O O O Sn O Sn Sn Sn Dy O O O Dy O Dy O O Dy O O O O O", "tags": "1110101011001010111000011000011000001001101011011110011011100010000111001111212221121112122211122121222212112221222121112112111221111221122122221111111111111111111111", "positions_angstrom": [[4.205, 9.872, 11.679], [10.482, 0.932, 10.435], [1.589, 6.838, 13.163], [9.895, 1.526, 6.197], [3.453, 3.341, 12.623], [2.95, 8.216, 5.475], [3.647, 9.413, 13.11], [3.954, 6.67, 8.899], [0.91, 5.458, 13.752], [7.647, 1.417, 15.199], [7.539, 0.433, 5.428], [5.524, 9.154, 5.4], [3.02, 6.533, 12.481], [8.316, 4.594, 7.84], [7.409, 9.611, 11.448], [4.426, 3.384, 8.723], [1.992, 2.531, 10.436], [7.243, 4.622, 9.013], [0.884, 6.035, 16.358], [0.412, 2.685, 6.74], [1.203, 8.597, 7.386], [1.874, 0.763, 8.364], [1.94, 2.366, 6.323], [7.311, 6.166, 9.463], [6.621, 7.072, 10.565], [10.326, 4.081, 6.175], [7.068, 9.426, 5.87], [8.041, 10.284, 8.469], [0.317, 2.795, 8.369], [5.868, 8.188, 9.682], [1.432, 4.981, 15.203], [9.375, 7.399, 7.42], [2.1, 6.208, 6.969], [9.219, 7.242, 5.803], [4.06, 9.236, 6.129], [2.875, 1.327, 7.174], [8.431, 10.324, 12.436], [3.12, 4.274, 8.394], [8.546, 5.795, 5.478], [8.833, 4.365, 11.472], [5.85, 9.853, 11.989], [1.636, 7.568, 6.196], [7.642, 7.991, 11.437], [5.764, 4.244, 8.369], [7.737, 3.817, 10.344], [3.367, 2.429, 11.246], [8.265, 1.59, 6.305], [4.372, 8.227, 9.13], [0.337, 6.635, 10.49], [4.517, 3.167, 10.337], [7.58, 10.261, 9.985], [0.289, 7.352, 5.27], [3.415, 0.221, 6.13], [9.844, 5.389, 10.689], [3.662, 9.064, 10.36], [9.588, 9.929, 8.134], [8.135, 5.271, 12.612], [3.804, 0.923, 11.484], [5.517, 4.672, 13.924], [7.849, 1.303, 7.884], [10.303, 8.498, 8.183], [2.657, 5.803, 8.444], [1.584, 6.033, 9.635], [7.112, 9.356, 7.502], [8.732, 4.411, 6.296], [4.313, 8.902, 7.68], [8.168, 8.371, 5.268], [0.971, 1.706, 9.429], [0.669, 7.313, 11.941], [10.342, 7.949, 9.69], [4.19, 2.051, 7.82], [7.878, 3.098, 5.804], [4.263, 9.605, 18.169], [7.776, 5.211, 15.738], [0.828, 5.732, 19.861], [7.746, 8.289, 19.668], [0.756, 4.14, 23.73], [5.258, 3.474, 16.989], [4.257, 4.14, 23.731], [0.757, 9.389, 23.731], [9.509, 1.731, 21.721], [4.272, 0.486, 20.088], [1.067, 3.554, 15.809], [7.757, 9.388, 23.73], [7.606, 4.358, 17.48], [2.204, 10.15, 14.577], [6.087, 7.097, 19.567], [4.258, 9.388, 23.731], [2.494, 7.212, 19.636], [6.008, 9.706, 21.911], [6.006, 1.733, 21.722], [9.508, 9.705, 21.91], [7.75, 5.877, 20.172], [3.867, 8.878, 15.953], [0.744, 4.757, 18.066], [2.506, 8.238, 23.302], [4.254, 6.948, 23.669], [6.082, 5.547, 18.202], [9.508, 2.989, 23.304], [2.343, 3.482, 18.529], [4.258, 5.574, 22.201], [7.76, 4.139, 23.732], [7.76, 6.947, 23.671], [4.259, 1.699, 23.678], [9.38, 7.102, 19.528], [2.507, 4.458, 21.913], [4.18, 8.33, 19.735], [0.945, 10.322, 16.181], [9.508, 4.453, 21.908], [6.008, 2.988, 23.304], [9.508, 8.238, 23.302], [5.863, 8.339, 17.869], [0.758, 6.947, 23.675], [4.259, 0.326, 22.205], [2.502, 6.984, 21.717], [2.29, 8.38, 17.85], [0.758, 1.698, 23.677], [2.58, 0.424, 18.172], [6.04, 1.689, 19.576], [0.696, 9.711, 18.277], [2.509, 1.736, 21.723], [5.776, 0.489, 18.006], [9.335, 1.811, 19.561], [2.508, 2.99, 23.306], [7.427, 10.373, 15.737], [0.781, 8.362, 19.879], [2.673, 1.773, 19.604], [6.009, 4.456, 21.913], [6.008, 6.982, 21.719], [4.273, 4.489, 18.422], [4.486, 2.983, 19.725], [0.745, 0.82, 19.989], [7.751, 0.547, 20.047], [7.759, 0.324, 22.204], [0.757, 5.575, 22.201], [8.03, 2.47, 16.417], [4.233, 5.789, 20.094], [7.758, 1.697, 23.673], [0.759, 0.326, 22.204], [10.246, 3.026, 18.226], [7.76, 5.573, 22.202], [9.511, 6.981, 21.719], [6.008, 8.239, 23.301], [2.509, 9.71, 21.914], [6.269, 1.675, 14.397], [9.271, 5.473, 18.126], [7.084, 5.942, 14.097], [1.015, 0.653, 13.378], [9.878, 1.187, 12.393], [2.704, 7.213, 16.213], [4.33, 5.149, 12.458], [5.562, 9.661, 14.557], [9.602, 3.11, 12.099], [3.056, 5.333, 15.234], [1.758, 7.906, 14.417], [4.584, 2.866, 15.031], [9.551, 0.536, 18.01], [7.712, 9.616, 17.877], [6.378, 7.719, 14.263], [9.077, 1.516, 14.375], [10.336, 1.775, 16.206], [7.601, 2.964, 19.13], [3.622, 0.923, 15.018], [9.66, 8.397, 17.914], [5.657, 6.192, 11.508], [2.881, 5.968, 17.922]]}, "structure_after_r2SCAN": {"cell_angstrom": [10.5, 10.5, 29.0], "elements": "Si O Si O O O O O O Si O O O O Si Si O Si O Si O O O O Si O Si Si O O Si O O Si Si Si O O O Si O Si O O O Si Si Si Si O O O O O O O O O O O Si Si O O Si O O Si O O O O Hf O O O O O O O O O O O Hf Hf Hf O Hf O O O O O Hf Hf O O Hf O Hf O O O Hf O O O O Hf Hf O O Hf O O O O Hf Hf O O Hf Hf O O Hf O O Hf O O O Hf Hf O O O Hf O Hf O Hf O O O Sn O Sn Sn Sn Dy O O O Dy O Dy O O Dy O O O O O", "tags": "1110101011001010111000011000011000001001101011011110011011100010000111001111212221121112122211122121222212112221222121112112111221111221122122221111111111111111111111", "positions_angstrom": [[4.254, 9.819, 11.623], [10.512, 0.848, 10.376], [1.536, 6.628, 12.989], [9.895, 1.526, 6.197], [3.498, 3.29, 12.616], [2.95, 8.216, 5.475], [3.698, 9.124, 12.954], [3.954, 6.67, 8.899], [0.914, 5.191, 13.526], [7.757, 1.126, 15.073], [7.539, 0.433, 5.428], [5.524, 9.154, 5.4], [2.906, 6.342, 12.183], [8.316, 4.594, 7.84], [7.449, 9.524, 11.41], [4.426, 3.384, 8.723], [2.01, 2.462, 10.463], [7.242, 4.565, 9.015], [1.089, 5.69, 16.105], [0.412, 2.685, 6.74], [1.203, 8.597, 7.386], [1.874, 0.763, 8.364], [1.94, 2.366, 6.323], [7.294, 6.076, 9.548], [6.582, 6.978, 10.636], [10.326, 4.081, 6.175], [7.068, 9.426, 5.87], [8.041, 10.284, 8.469], [0.317, 2.795, 8.369], [5.868, 8.107, 9.721], [1.554, 4.666, 14.9], [9.375, 7.399, 7.42], [2.1, 6.208, 6.969], [9.219, 7.242, 5.803], [4.06, 9.236, 6.129], [2.875, 1.327, 7.174], [8.521, 10.201, 12.364], [3.12, 4.274, 8.394], [8.546, 5.795, 5.478], [8.873, 4.242, 11.376], [5.894, 9.786, 11.975], [1.636, 7.568, 6.196], [7.647, 7.913, 11.442], [5.764, 4.244, 8.369], [7.748, 3.686, 10.292], [3.406, 2.38, 11.248], [8.265, 1.59, 6.305], [4.399, 8.208, 9.111], [0.268, 6.57, 10.41], [4.546, 3.036, 10.297], [7.557, 10.228, 9.972], [0.289, 7.352, 5.27], [3.415, 0.221, 6.13], [9.836, 5.275, 10.548], [3.691, 9.14, 10.26], [9.588, 9.929, 8.134], [8.225, 5.17, 12.523], [3.836, 0.882, 11.63], [5.669, 4.431, 13.877], [7.849, 1.303, 7.884], [10.303, 8.498, 8.183], [2.657, 5.803, 8.444], [1.547, 6.037, 9.581], [7.112, 9.356, 7.502], [8.732, 4.411, 6.296], [4.313, 8.902, 7.68], [8.168, 8.371, 5.268], [0.986, 1.697, 9.414], [0.537, 7.202, 11.898], [10.299, 7.935, 9.683], [4.19, 2.051, 7.82], [7.878, 3.098, 5.804], [4.483, 9.153, 17.941], [8.04, 4.892, 15.658], [1.087, 5.276, 19.611], [7.936, 7.811, 19.419], [0.976, 3.644, 23.448], [5.051, 2.993, 16.62], [4.478, 3.644, 23.448], [0.977, 8.893, 23.448], [9.729, 1.234, 21.438], [4.502, -0.003, 19.819], [1.306, 3.232, 15.553], [7.978, 8.892, 23.447], [7.994, 4.015, 17.413], [2.282, 9.848, 14.353], [6.285, 6.595, 19.277], [4.479, 8.892, 23.448], [2.701, 6.756, 19.386], [6.228, 9.21, 21.628], [6.226, 1.237, 21.439], [9.729, 9.209, 21.627], [7.98, 5.364, 19.841], [4.036, 8.498, 15.768], [0.996, 4.353, 17.789], [2.727, 7.742, 23.019], [4.474, 6.452, 23.386], [6.273, 4.994, 17.939], [9.729, 2.493, 23.021], [2.473, 3.032, 18.359], [4.478, 5.077, 21.918], [7.98, 3.643, 23.449], [7.98, 6.451, 23.388], [4.479, 1.203, 23.395], [9.619, 6.73, 19.288], [2.727, 3.962, 21.63], [4.388, 7.859, 19.478], [1.099, 9.962, 16.006], [9.729, 3.957, 21.626], [6.228, 2.492, 23.022], [9.729, 7.742, 23.019], [6.078, 7.866, 17.618], [0.978, 6.451, 23.392], [4.479, -0.17, 21.922], [2.722, 6.488, 21.434], [2.452, 7.953, 17.64], [0.979, 1.202, 23.394], [2.815, -0.017, 17.916], [6.247, 1.219, 19.318], [0.89, 9.334, 18.048], [2.73, 1.24, 21.44], [5.98, 0.035, 17.736], [9.52, 1.39, 19.293], [2.728, 2.494, 23.023], [7.628, 10.054, 15.538], [0.985, 7.931, 19.656], [2.905, 1.312, 19.344], [6.229, 3.96, 21.63], [6.229, 6.485, 21.436], [4.423, 4.013, 18.13], [4.696, 2.502, 19.429], [0.948, 0.378, 19.696], [7.976, 0.071, 19.75], [7.979, -0.173, 21.921], [0.977, 5.079, 21.918], [8.126, 2.148, 16.309], [4.431, 5.335, 19.82], [7.978, 1.201, 23.39], [0.979, -0.17, 21.922], [10.332, 2.703, 17.932], [7.98, 5.076, 21.919], [9.731, 6.485, 21.436], [6.228, 7.742, 23.018], [2.729, 9.214, 21.631], [6.395, 1.322, 14.234], [9.601, 5.181, 17.881], [7.236, 5.674, 14.099], [1.079, 0.534, 13.338], [9.946, 1.079, 12.304], [2.833, 6.891, 15.975], [4.308, 5.177, 12.713], [5.674, 9.401, 14.42], [9.667, 3.0, 12.004], [3.18, 5.135, 14.773], [1.8, 7.642, 14.271], [4.642, 2.466, 14.653], [9.737, 0.167, 17.737], [7.916, 9.187, 17.638], [6.416, 7.404, 14.241], [9.171, 1.359, 14.241], [10.514, 1.42, 15.961], [7.786, 2.528, 18.963], [3.755, 0.51, 14.848], [9.867, 8.031, 17.686], [5.613, 6.126, 11.589], [3.072, 5.529, 17.606]]}, "notes_on_the_results": {"known_limit": "Where our DFT code holds a lanthanide's 4f shell in the core, it uses pslibrary's PAW files with an added f projector. That projector was set by agreement with VASP, so a repeat in VASP isn't wholly independent. "}, "run_times": ["melt and quench of 2 cells with the learned potential PET-MAD, 64 runs (166 atoms): 2,540 to 7,335 s each on 4 vCPUs (AMD EPYC, Intel Xeon).", "r²SCAN relaxation in our DFT code, 127 runs (166 atoms): 110 to 2,167 s each on 16 vCPUs (AMD EPYC, Intel Xeon).", "HSE06 single point in our DFT code, 3 runs (166 atoms): 571 to 743 s each on 16 vCPUs (AMD EPYC)."]}